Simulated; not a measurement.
{"formula": "Sr2VN3", "space_group": "C2/c", "property": "point defect", "of": {"defect": "Tb on Sr's site", "site": ["Sr", "8f", 0.2456, 0.1109, 0.4228]}, "method": {"name": "r²SCAN supercell at one k-point, searched from several starting structures in PBEsol, corrected for its size, and set against HSE06's band edges, with the 4f electrons of Tb held in the core, as many as Tb³⁺ has", "program": "VASP 6.6.1, with our DFT code for the band edges and the permittivity, and pydefect 0.10.1 for the correction", "known_error": "This sort of defect wasn't checked systematically, but donors' levels deeper than 0.1 eV were 0.4 eV from measured ones on average, and anion vacancies' 0.6 eV; any level at which the 4f shell of Tb gains or loses an electron is missing, and so is any charge that needs one; formation energies were 0.5 eV off for Schottky and Frenkel pairs, nearly all in halides, and a like calculation of neutral oxygen vacancies was 0.8 eV off."}, "notes": ["Charges from +1 to −1 were calculated, in a supercell of 72 atoms whose images lie 10.2 Å apart. There, at one mean-value k-point, away from Γ, VASP relaxed eleven defect structures with PBEsol, and then, with r²SCAN, the best at each charge that the defect held. A relaxation stops, often at its first step in the second functional, once it is predicted to gain under 4 meV more in the first or 8 meV in the second, and that gain is counted. One that runs out of steps may have up to 50 meV left. The size correction (after Kumagai and Oba) uses a static permittivity of 15 to 25 by axis. Of two sites it is on the one that is lowest at a charge of +1, by 0.53 eV in PBEsol. Its other charges were started only there, and on another site its levels may differ.", "The remaining notes are on the crystal's structure and ground state.", "The gap in r²SCAN is typically 20 to 30% too narrow, by our tests."], "caution": "Some of these results are doubtful; see the notes after them.", "structure": {"cell": {"a": 5.703, "b": 10.987, "c": 12.296, "beta": 90.75}, "sites": [["Sr", "8f", 0.2456, 0.1109, 0.4228], ["Sr", "8f", 0.2464, 0.1973, 0.8539], ["V", "8f", 0.2449, 0.4978, 0.3359], ["N", "4e", 0, 0.0237, 0.25], ["N", "4e", 0, 0.5516, 0.25], ["N", "8f", 0.2239, 0.3399, 0.3666], ["N", "8f", 0.2394, 0.0894, 0.0467]], "relaxed_in": "r²SCAN", "starting_structure": "a calculated one from the Materials Project"}, "values": {"host_band_gap_eV": 2.54, "stable_charges": [1, 0], "further_charges_may_be_stable": true, "transition_levels": [{"charges": "+1/0", "above_valence_band_eV": 2.5, "below_conduction_band_eV": 0.03, "kind": "shallow donor"}], "formation_energy_with_fermi_level_at_valence_band_top_eV": {"+1": -1.77, "0": 0.73}, "formation_energy_with_fermi_level_in_mid_gap_eV": -0.5, "growth_for_these_energies": {"favours_the_defect": "most", "chemical_potentials_from_elements_at_0_K_eV": {"Tb": -2.85, "Sr": -1.68}, "in_equilibrium_with": ["solid TbN from the Materials Project", "solid VN from the Materials Project"]}}, "ground_state": {"method": "r²SCAN", "program": "our DFT code", "energy_above_hull_meV_per_atom": 0, "magnetic_order": "none"}, "notes_on_the_results": {"notes": ["Aligned by the mean electrostatic potential, HSE06's valence-band top lies 0.40 eV below r²SCAN's, and its conduction-band bottom 0.28 eV above r²SCAN's, whose gap is 1.85 eV with the supercell's settings. Unless it is said below, a deep level stays put while those edges move, so its depth changes by that edge's shift.", "The level (+1/0) is shallow: no deeper state of its electron was found by a search that began in PBEsol, and a hydrogen-like model with a calculated band mass of 0.78 free-electron masses binds it by roughly 0.034 eV.", "At a charge of +1, it has 7 N at 2.43 to 3.14 Å, where Sr had 7 N at 2.61 to 2.97 Å.", "The 4f electrons of Tb are held in the core, so any band edge, level or trapping that they would bring is left out. At a charge of −1 the extra electrons spread widely from each of the search's usual starting structures that settled in PBEsol, whose conduction band lies too low. So four distorted starting structures were relaxed again at a k-point where that band lies 0.28 eV higher. None gave a settled structure with those electrons localised in the gap. A DX centre isn't ruled out.", "N₂ is taken as no richer than at 1000 K and 1 bar, and all else is at 0 K. With the Fermi level less than 1.77 eV above the valence-band top its energy is below zero, so it would form until it had pushed the Fermi level back.", "Only the nearest neighbours are listed, so longer bonds may be left out. HSE06 often makes so wide a gap too narrow, by a few tenths of an eV or, in the widest, by over 2 eV, so levels may lie further from one edge or both than is given, and one just inside the true gap may be missed. The edges' error also passes into the formation energies of charged states, and of those with a shallow or localised carrier."]}, "run_times": {"this_property": ["Our DFT code, r²SCAN single point (24 atoms, 30 k-points): 16 s on 4 vCPUs (AMD EPYC).", "Our DFT code, HSE06 single point with band energies (24 atoms, 30 k-points, bands at 5 k-points): 4.6 min on 16 vCPUs (AMD EPYC).", "Our DFT code, r²SCAN single point with band energies (24 atoms, 75 k-points, bands at 4 k-points): 12 s on 16 vCPUs (AMD EPYC).", "Our DFT code, r²SCAN DFPT Γ-point phonons, permittivity and Born charges with their ground state (24 atoms, 48 k-points, further k-points of its own for the field's response): 99 s on 16 vCPUs (AMD EPYC).", "pydefect, finite-size charge corrections, 15 runs: 2 to 3 s each on 4 vCPUs (AMD EPYC), summing to 32 s.", "Its runs, timed or not, include those on the perfect crystal, and any on an element, but not those behind its hull of competing phases."]}}